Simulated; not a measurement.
{"reaction": "Cu(hfac)(thf) → Cu(hfac) + THF", "what": "Loss of thf from (hexafluoroacetylacetonato)(tetrahydrofuran)copper as a neutral molecule, in the gas", "ligands": {"hfac": "hexafluoroacetylacetonato", "thf": "tetrahydrofuran"}, "about": "Each species is calculated as one uncharged molecule in vacuum, in its lowest form found, whatever its form in a real solid, liquid or vapour. Molecules are chosen to fill series, and some have never been made.", "series": ["Loss of L from Cu(hfac)L as a neutral molecule, in the gas", "Loss of thf from Cu(thf)Z as a neutral molecule, in the gas"], "method": {"program": "The DFT code, in Gaussian basis sets, with all electrons and scalar relativity (X2C).", "structures": "Shapes, conformers and spins were searched with the learned potential OrbMol-v2. The lowest few of each spin were then relaxed in PBE0-D3(BJ), which also gave the harmonic vibrations. That used x2c-TZVPPall on C and H, and the energies' basis on other atoms.", "energies": "Single points on those structures, each with a search for lower electronic states, in x2c-TZVPPall (quadruple zeta from K on) with added diffuse functions, and with no counterpoise correction. Open shells are unrestricted, and so is a singlet where that lowers it. Each species has the spin that is lowest in ωB97M-V, which is the main method. ωB97M(2) is a double hybrid. Its second-order term can fail badly for a partly filled d shell, above all in the first row.", "CCSD(T)": "On restricted Hartree–Fock orbitals, in x2c-TZVPPall, plus MP2's change on going to x2c-QZVPPall with added diffuse functions. Hf to Hg instead have cc-pwCVTZ-PP and cc-pwCVQZ-PP, with core potentials. The valence is correlated, with any shells just under it, and the rest is frozen. It isn't extrapolated to a complete basis.", "thermal_terms": "An ideal gas at 1 bar, of rigid rotors with PBE0-D3(BJ)'s unscaled harmonic vibrations. The entropy of modes under about 100 cm⁻¹ is damped by Grimme's formula. Only one conformer counts, so entropies and free energies of floppy molecules are rough. All the methods share these terms, and the spin–orbit shift.", "charges_and_bond_orders": "Intrinsic charges and spin populations come from the DFT code's own form of intrinsic atomic orbitals, and bond orders are Wiberg–Mayer indices in similar orbitals.", "spin_orbit_coupling": "Only degenerate radicals' first-order lowering is counted, from their PBE0 orbitals, or for a free atom from the DFT code's built-in PBE atom."}, "check_against_measurements": "On 25 measured binding enthalpies of neutral ligands (mostly CO on transition metals, and amines and ethers on group 13), ωB97M-V is off by a mean of 13 kJ/mol (12%), and misses the marks that were set beforehand. Its changes between like molecules are 52% off, and 23 of the 27 clear ones have the right sign. The other methods' mean errors are PBE0-D3(BJ) 14% (a miss), r²SCAN-D4 17% (a miss), ωB97M(2) 27% (a miss), CCSD(T) 9.9% on 18. CCSD(T)'s leaves out 2 cases with a free Cu atom or opposed spins, withheld by a rule made after this check showed that such values can be far off.", "check_of_the_search": "Of 139 random reactions that were searched again, with 2.5 times the effort and other random starts, 0 of 263 species and 2 of 32 saddles came out over 4 kJ/mol lower. The largest fall in a barrier was 41 kJ/mol (13%). The reaction enthalpies moved by a mean of 0.1 kJ/mol (0.04%). That leaves out 1 whose repeat hadn't ended.", "products_less_reactants": {"enthalpy_at_298_K_kJ_per_mol": {"ωB97M-V": 103.8, "PBE0-D3(BJ)": 102.3, "r²SCAN-D4": 116.2, "ωB97M(2)": 115.8, "CCSD(T)": 115.8}, "agreement": "The 5 values agree on its sign. They span 14 kJ/mol, or 13% of ωB97M-V's.", "its_parts_kJ_per_mol": {"ωB97M-V electronic energy": 110.8, "spin–orbit shift": 0.0, "PBE0-D3(BJ) zero-point energy": -4.3, "heating to 298 K": -2.6}, "PBE0-D3(BJ)_entropy_at_298_K_J_per_mol_K": 154, "ωB97M-V_Gibbs_energy_at_1_bar_kJ_per_mol": {"298 K": 58, "500 K": 24, "700 K": -10}, "D3(BJ)_dispersion's_part_of_PBE0's_value_kJ_per_mol": 11.0}, "the_broken_bond_in_PBE0-D3(BJ)": {"ligand": "thf", "distances_Å": {"Cu–O": 1.915}, "bond_order": 0.24, "relaxed_force_constant_N_per_m": 132, "ligand's_intrinsic_charge_e": 0.12, "ligand's_Bader_charge_e": 0.09, "electronic_energy_to_part_the_unrelaxed_fragments_kJ_per_mol": 132, "their_relaxation_afterwards_kJ_per_mol": {"the rest": -20, "the ligand": -3}}, "ceilings_on_the_rate": {"method": "A rough ceiling, as no path was searched: the equilibrium constant, times the rate at which the two products would rejoin if every collision of hard spheres 5 Å across did so, and at most kT/h. A barrier to rejoining, a change of spin or the need to line up makes the real rate lower, perhaps by powers of ten. It's the forward rate alone, in the high-pressure limit, so a small molecule at a reactor's pressure can be far slower, and a surface far faster. The rates aren't checked against measurements, and an error of 10 kJ/mol changes one 8-fold at 300 °C. The methods share their entropies, whose error can be tenfold too, and isn't in the spread.", "200 °C": {"log10_of_the_rate_per_s": {"ωB97M-V": 6.6, "PBE0-D3(BJ)": 6.7, "r²SCAN-D4": 5.2, "ωB97M(2)": 5.3, "CCSD(T)": 5.2}, "spread_across_methods_in_powers_of_ten": 1.5, "in_ωB97M-V": {"set_by": "the products' parting", "ΔH_kJ_per_mol": 101, "log10_of_the_prefactor_of_exp(−ΔH/RT)_per_s": 17.7}}, "300 °C": {"log10_of_the_rate_per_s": {"ωB97M-V": 8.6, "PBE0-D3(BJ)": 8.8, "r²SCAN-D4": 7.5, "ωB97M(2)": 7.5, "CCSD(T)": 7.5}, "spread_across_methods_in_powers_of_ten": 1.3, "in_ωB97M-V": {"set_by": "the products' parting", "ΔH_kJ_per_mol": 99, "log10_of_the_prefactor_of_exp(−ΔH/RT)_per_s": 17.7}}, "400 °C": {"log10_of_the_rate_per_s": {"ωB97M-V": 10.1, "PBE0-D3(BJ)": 10.2, "r²SCAN-D4": 9.1, "ωB97M(2)": 9.1, "CCSD(T)": 9.1}, "spread_across_methods_in_powers_of_ten": 1.1, "in_ωB97M-V": {"set_by": "the products' parting", "ΔH_kJ_per_mol": 98, "log10_of_the_prefactor_of_exp(−ΔH/RT)_per_s": 17.6}}}, "species": [{"species": "Cu(hfac)(thf)", "name": "(hexafluoroacetylacetonato)(tetrahydrofuran)copper", "formula": "C9H9CuF6O3", "spin": "singlet", "starts_relaxed": {"by the learned potential": 48, "by DFT, until clearly higher": 3}, "in_PBE0-D3(BJ)": {"bonds_to_the_centre": [{"ligand": "hfac", "count": 1, "binds": "by 2 of its 2 possible donor atoms", "distances_Å": {"Cu–O": [1.871, 2.129]}, "sum_of_those_bonds'_orders": 0.43, "ligand's_intrinsic_charge_e": -0.81}, {"ligand": "thf", "count": 1, "distances_Å": {"Cu–O": 1.915}, "bond_order": 0.24, "relaxed_force_constant_N_per_m": 132, "ligand's_intrinsic_charge_e": 0.12}], "angles_degrees": {"O–Cu–O": [95, 101, 164]}, "centre's_charge_e": {"intrinsic": 0.69, "Bader": 0.72}, "dipole_moment_D": 7.97, "highest_filled_level_eV": -5.91, "orbital_gap_eV": 3.99, "zero_point_energy_kJ_per_mol": 488.1, "entropy_at_298_K_J_per_mol_K": 618, "strongest_harmonic_infrared_bands_[cm⁻¹,km/mol]": [[1183, 534], [1230, 461], [1282, 411], [1589, 354], [1706, 364]], "atoms_Å": "Cu 0.000 0.000 0.000; F -1.200 -5.027 0.311; C -1.448 -3.870 -0.307; F -1.226 -4.053 -1.611; F -2.746 -3.599 -0.149; C -0.594 -2.704 0.220; O -0.844 -1.627 -0.375; C 0.308 -2.968 1.242; C 1.146 -1.999 1.813; C 2.094 -2.453 2.942; F 3.365 -2.233 2.591; F 1.853 -1.753 4.054; F 1.980 -3.748 3.250; O 1.242 -0.794 1.536; H 0.366 -3.976 1.618; C 1.325 3.784 1.039; C 0.642 4.167 -0.270; C -0.208 2.946 -0.555; O 0.528 1.841 0.003; C 1.614 2.314 0.832; H 2.231 4.356 1.233; H 0.644 3.925 1.881; H 0.044 5.074 -0.196; H 1.383 4.309 -1.059; H -1.179 2.998 -0.056; H -0.361 2.746 -1.615; H 1.626 1.715 1.740; H 2.547 2.151 0.287"}}, {"species": "Cu(hfac)", "name": "(hexafluoroacetylacetonato)copper", "formula": "C5HCuF6O2", "spin": "singlet", "spins_tried": ["singlet", "triplet"], "starts_relaxed": {"by the learned potential": 30, "by DFT, until clearly higher": 4}, "in_PBE0-D3(BJ)": {"bonds_to_the_centre": [{"ligand": "hfac", "count": 1, "binds": "by 2 of its 2 possible donor atoms", "distances_Å": {"Cu–O": [1.897, 1.897]}, "sum_of_those_bonds'_orders": 0.55, "ligand's_intrinsic_charge_e": -0.76}], "angles_degrees": {"O–Cu–O": [110]}, "centre's_charge_e": {"intrinsic": 0.76, "Bader": 0.74}, "dipole_moment_D": 2.57, "highest_filled_level_eV": -7.0, "orbital_gap_eV": 4.3, "zero_point_energy_kJ_per_mol": 176.5, "entropy_at_298_K_J_per_mol_K": 475, "strongest_harmonic_infrared_bands_[cm⁻¹,km/mol]": [[1197, 508], [1225, 279], [1237, 415], [1288, 374], [1522, 434]], "atoms_Å": "Cu 0.000 0.000 0.000; F -2.976 2.127 3.443; C -1.777 1.558 3.316; F -1.729 0.519 4.149; F -0.861 2.445 3.707; C -1.475 1.092 1.879; O -0.338 0.563 1.779; C -2.459 1.305 0.907; C -2.400 0.966 -0.449; C -3.621 1.309 -1.325; F -4.114 0.197 -1.870; F -3.256 2.127 -2.312; F -4.604 1.901 -0.646; O -1.486 0.406 -1.107; H -3.364 1.785 1.241"}}, {"species": "THF", "name": "tetrahydrofuran", "formula": "C4H8O", "smiles": "C1CCOC1", "spin": "singlet"}], "run_times": ["search over shapes, conformers and spins, with the learned potential OrbMol-v2, 3 runs (13 to 28 atoms): 16 to 377 s each on 4 vCPUs (AMD EPYC).", "PBE0-D3(BJ) relaxations and vibrations, in the DFT code (28 atoms): 806 s on 16 vCPUs (AMD EPYC).", "single points in four functionals, with PBE0's charges and bond orders, in the DFT code (28 atoms): 265 s on 16 vCPUs (Intel Xeon).", "PBE0-D3(BJ) relaxations and vibrations, in the DFT code (15 atoms): 491 s on 8 vCPUs (AMD EPYC).", "single points in four functionals, with PBE0's charges and bond orders, in the DFT code (15 atoms): 517 s on 8 vCPUs (AMD EPYC).", "PBE0-D3(BJ) relaxations and vibrations, in the DFT code (13 atoms): 22 s on 4 vCPUs (AMD EPYC).", "single points in four functionals, with PBE0's charges and bond orders, in the DFT code (13 atoms): 46 s on 4 vCPUs (AMD EPYC).", "CCSD(T) in a triple-zeta basis, and MP2 in a quadruple-zeta one, in the DFT code (28 atoms): 100 s on one H200.", "CCSD(T) in a triple-zeta basis, and MP2 in a quadruple-zeta one, in the DFT code (15 atoms): 38 s on one H100.", "CCSD(T) in a triple-zeta basis, and MP2 in a quadruple-zeta one, in the DFT code (13 atoms): 18 s on 16 vCPUs (AMD EPYC).", "PBE0-D3(BJ) single points of the two unrelaxed fragments, in the DFT code (15 atoms): 52 s on 8 vCPUs (AMD EPYC)."]}